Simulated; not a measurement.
{"formula": "HfTa2Ir9", "space_group": "P4/mmm", "property": "Mössbauer parameters", "of": {"nucleus": "193Ir"}, "method": {"name": "r²SCAN", "program": "dft", "known_error": "These runs use's own PAW data, which differ from the ground state's."}, "notes": ["Spin–orbit coupling is left out, which can move the gradients at and beside Hf, Ta and Ir. In our tests it moved some heavy elements' by next to nothing, and Bi's in Bi₂Se₃ by over half."], "caution": "Some of these results are doubtful; see the notes after them.", "values": {"sites": {"Ir1": {"isomer_shift_mm_per_s": 0.48, "quadrupole_splitting_mm_per_s": -0.59, "Vzz_1e21_V_per_m2": -3.81, "asymmetry": 0, "Vzz_axis": "along c"}, "Ir2": {"isomer_shift_mm_per_s": 0.46, "quadrupole_splitting_mm_per_s": -0.31, "Vzz_1e21_V_per_m2": -1.98, "asymmetry": 0.22, "Vzz_axis": "at right angles to c"}, "Ir3": {"isomer_shift_mm_per_s": 0.51, "quadrupole_splitting_mm_per_s": -0.31, "Vzz_1e21_V_per_m2": -2.03, "asymmetry": 0, "Vzz_axis": "along c"}, "Ir4": {"isomer_shift_mm_per_s": 0.54, "quadrupole_splitting_mm_per_s": -0.46, "Vzz_1e21_V_per_m2": -2.92, "asymmetry": 0.37, "Vzz_axis": "at right angles to c"}}, "mean_isomer_shift_mm_per_s": 0.51}, "structure": {"cell": {"a": 3.911, "c": 11.746}, "sites": [["Hf", "1a", 0, 0, 0], ["Ta", "2g", 0, 0, 0.3326], ["Ir", "1c", 0.5, 0.5, 0], ["Ir", "2e", 0, 0.5, 0.5], ["Ir", "2h", 0.5, 0.5, 0.3352], ["Ir", "4i", 0, 0.5, 0.1716]], "relaxed_in": "r²SCAN", "starting_structure": "a guess, made by putting other elements into another crystal's structure, and relaxing or resizing it with learned potentials"}, "ground_state": {"method": "r²SCAN", "program": "dft", "energy_above_hull_meV_per_atom": 0, "magnetic_order": "none"}, "notes_on_the_results": {"notes": ["The parameters are for atoms at rest. Velocities are for the γ ray of 73 keV. The splitting has the sign of eQVzz, for the ground level's tabulated quadrupole moment Q of +751 mb (Stone, IAEA, INDC(NDS)-0833, 2021). A site's number counts its element's sites in the structure's order.", "At Ir2, a coarser mesh of k-points changes the quadrupole splitting by 0.03 mm/s.", "At Ir4, a coarser mesh of k-points changes the quadrupole splitting by 0.04 mm/s.", "By Löwdin's projections in the DFT code, Ir1's d orbitals hold 7.93 electrons, and dxy + dx²−y² − (dxz + dyz)/2 − dz² is +0.09, with z along the axis of Vzz; Ir3's d orbitals hold 7.89 electrons, and dxy + dx²−y² − (dxz + dyz)/2 − dz² is +0.02, with z along the axis of Vzz; Ir4's d orbitals hold 7.90 electrons, and dxy + dx²−y² − (dxz + dyz)/2 − dz² is +0.04, with z along the axis of Vzz. These counts move charge from anions to cations, so they compare only between sites with like neighbours, and to about 0.03 electron. A positive imbalance makes Vzz more positive, but uneven p orbitals, which aren't counted, often outweigh it.", "The isomer shift is against Ir metal, from the density at the nucleus by a straight line that is fitted to the measured shifts of 7 sites. So few sites make the known error itself unsure, and five of them are complex ions, which we calculated in salts of our own choice."]}, "run_times": {"this_property": ["r²SCAN single point with electric field gradients (12 atoms, 1,024 k-points): 43 s on 4 vCPUs (Intel Xeon).", "r²SCAN single point with electric field gradients on a coarser k-mesh as a check (12 atoms, 486 k-points): 36 s on 4 vCPUs (Intel Xeon).", "r²SCAN single point (12 atoms, 486 k-points): 32 s on 4 vCPUs (AMD EPYC).", "Together these used 7.4 vCPU-minutes."]}}